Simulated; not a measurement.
{"formula": "TlHCO2", "space_group": "Pnna", "property": "Seebeck coefficient against doping and temperature", "of": {"carriers": "electrons"}, "method": {"name": "Boltzmann equation at a constant relaxation time, on HSE06's bands with spin–orbit coupling, as our own script fitted them to its levels and r²SCAN's", "program": "The DFT code and BoltzTraP2 26.3.1", "known_error": "In our only tests with gaps over 1 eV in r²SCAN, on three oxides and TiCoSb, whose gaps reach 2.2 eV, it fell short of all 14 measured coefficients, typically by a third."}, "notes": ["BoltzTraP2 interpolated the bands from 170 k-points that symmetry leaves distinct, and misses further points near the edges by about 1 meV.", "Each mass is that of one parabolic band with as many electrons and the same conductivity or Seebeck coefficient.", "The values without an axis are for grains of all orientations side by side.", "While one sign of carrier conducts, the coefficient depends on how the relaxation time changes with energy, and not on its length. The second set of values has scattering in proportion to the density of states, which in doped crystals missed measurements by more, nearly always falling short, and sometimes had the wrong sign.", "Doping only moves the Fermi level in the static crystal's bands, which is crude at 10²¹ per cm³. Phonon drag and polarons are left out, and whether the crystal can be so doped or so heated isn't calculated.", "The remaining notes are on the crystal's structure and ground state.", "The gap in r²SCAN is typically 20 to 30% too narrow, by our tests.", "With spin–orbit coupling a gap in r²SCAN is usually too narrow, so it needn't be nearer the real one than the gap without."], "caution": "Some of these results are doubtful; see the notes after them.", "values": {"net_doping_per_cm3": [1e+18, 1e+19, 1e+20, 1e+21], "seebeck_coefficient_microvolt_per_K": {"300 K": [-470, -276, -119, -59], "600 K": [-601, -404, -226, -107], "900 K": [-686, -489, -299, -143]}, "seebeck_coefficient_with_scattering_by_density_of_states_microvolt_per_K": {"300 K": [-404, -211, -50, -4], "600 K": [-502, -305, -121, -14], "900 K": [-574, -376, -185, -43]}, "seebeck_coefficient_by_axis_microvolt_per_K": {"a": {"300 K": [-473, -279, -122, -45], "600 K": [-597, -401, -220, -85], "900 K": [-671, -473, -282, -117]}, "b": {"300 K": [-464, -270, -106, -91], "600 K": [-599, -403, -229, -157], "900 K": [-718, -521, -335, -196]}, "c": {"300 K": [-467, -274, -124, -64], "600 K": [-611, -416, -238, -99], "900 K": [-686, -488, -297, -122]}}, "conductivity_over_relaxation_time_1e18_per_ohm_m_s": {"300 K": [0.034, 0.33, 2.9, 17], "600 K": [0.025, 0.25, 2.3, 15], "900 K": [0.019, 0.19, 1.8, 14]}, "conductivity_over_relaxation_time_by_axis_1e18_per_ohm_m_s": {"a": {"300 K": [0.055, 0.54, 4.8, 28], "600 K": [0.041, 0.41, 3.8, 23], "900 K": [0.03, 0.29, 2.8, 20]}, "b": {"300 K": [0.027, 0.26, 2.2, 10], "600 K": [0.019, 0.19, 1.7, 12], "900 K": [0.015, 0.15, 1.4, 13]}, "c": {"300 K": [0.019, 0.19, 1.6, 13], "600 K": [0.015, 0.15, 1.4, 11], "900 K": [0.012, 0.12, 1.1, 8.7]}}, "fermi_level_above_the_conduction_band_bottom_eV": {"300 K": [-0.08, -0.01, 0.08, 0.23], "600 K": [-0.22, -0.1, 0.03, 0.21], "900 K": [-0.41, -0.23, -0.05, 0.18]}, "conductivity_mass_in_electron_masses": {"300 K": [0.83, 0.85, 0.98, 1.7], "600 K": [1.1, 1.1, 1.2, 1.8], "900 K": [1.5, 1.5, 1.6, 2.1]}, "seebeck_mass_in_electron_masses": {"300 K": [0.83, 0.84, 0.96, 2.0], "600 K": [1.1, 1.2, 1.3, 1.9], "900 K": [1.5, 1.5, 1.6, 1.9]}, "highest_power_factor_over_relaxation_time_1e10_W_per_m_K2_s": {"300 K": 5.8, "600 K": 18, "900 K": 28}, "doping_at_that_power_factor_per_cm3": {"300 K": 1e+21, "600 K": 9e+20, "900 K": 9e+20}, "seebeck_coefficient_at_that_power_factor_microvolt_per_K": {"300 K": -59, "600 K": -113, "900 K": -148}, "with_a_coefficient_of_at_least_100_microvolt_per_K": {"highest_power_factor_over_relaxation_time_1e10_W_per_m_K2_s": {"300 K": 4.3}, "doping_at_that_power_factor_per_cm3": {"300 K": 2e+20}, "seebeck_coefficient_at_that_power_factor_microvolt_per_K": {"300 K": -100}}, "gap_of_these_bands_eV": 4.18}, "structure": {"cell": {"a": 6.759, "b": 7.926, "c": 5.814}, "sites": [["Tl", "4c", 0.25, 0, 0.2364], ["H", "4d", 0.6659, 0.25, 0.25], ["C", "4d", 0.8296, 0.25, 0.25], ["O", "8e", 0.0842, 0.6702, 0.592]], "relaxed_in": "r²SCAN", "starting_structure": "a calculated one from the Materials Project"}, "ground_state": {"method": "r²SCAN", "program": "dft", "energy_above_hull_meV_per_atom": 106, "magnetic_order": "none"}, "notes_on_the_results": {"notes": ["The bands are r²SCAN's, corrected by a fit to HSE06's own levels at 38 k-points. Near the edges the fit misses a point that is left out of it by about 2 meV, on average.", "The bands have a gap of 4.18 eV, against a gap of 3.45 eV in r²SCAN with spin–orbit coupling.", "Within 0.3 eV of their bottom, the conduction bands have minima at Γ (one valley) and at Γ (one valley, 0.24 eV higher).", "The highest power factor is sought among the dopings of 10¹⁷ to 10²¹ per cm³ that give the coefficient the carriers' own sign, and leave the Fermi level within 0.5 eV of the gap. At 300 K it is still rising at one of those limits. At 300 K its coefficient is under 100 μV/K in size, so the carriers' own conduction of heat would leave a poor thermoelectric.", "The remaining notes are on the crystal's structure and ground state.", "The crystal's relaxation began in space group Pna2_1 with 20 atoms in the primitive cell, and ended within 0.03 Å of the higher symmetry of space group Pnna."]}, "run_times": {"this_property": ["r²SCAN+SOC single point with band energies, 6 runs (20 atoms, 36 k-points): from 6 s (bands at 8 k-points) to 99 s (bands at 67 k-points) on 16 vCPUs, summing to 3.2 min.", "Gaussian-process model of a hybrid's correction to the bands, 3 runs: 1 to 2 s each on 4 vCPUs (AMD EPYC), summing to 4 s.", "HSE06+SOC single point with band energies, 3 runs (20 atoms, 3×3×3 k-mesh, light settings): from 2.3 min to 3.7 min (both of those: bands at 9 k-points) on 32 vCPUs (Intel Xeon), summing to 8.6 min.", "BoltzTraP2, band interpolation and Boltzmann transport (20 atoms, 9 bands, 170 irreducible k-points): 4 s on 4 vCPUs (AMD EPYC).", "BoltzTraP2, band interpolation and search for valleys (20 atoms, 9 bands, 170 irreducible k-points): 3 s on 4 vCPUs (AMD EPYC).", "Together these used 5.4 vCPU-hours."]}}